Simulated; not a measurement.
{"material": "amorphous SiO₂/largely crystalline HfO₂ with an oxide layer of 75% B and 25% P", "family": "dipole layers between amorphous silica and largely crystalline hafnia", "design": {"dopant": "P", "codopant": "B", "share": 75}, "added_cations_1e14_per_cm2": {"B": 5.44, "P": 1.81}, "method": "Learned potentials made this structure. NEP89 quenched the two films, and PET-MAD relaxed them, and then, with every mass set to 25 u, melted the middle of the stack at 5000 K, held it at 3200 K for 4.5 ps, cooled it to 1400 K in 9 ps and then to 100 K, and relaxed it. r²SCAN at 500 eV (PAW, Γ point, dipole correction) then relaxed it for up to 12 steps, towards 0.12 eV/Å. Atoms tagged 0 stayed where the potentials put them, and those tagged 2 moved as one body. The undoped stacks' and crystalline oxides' values were calculated beforehand in the DFT code, with the same PAW files. A threshold shift is the vacuum step of a blank, which is the same stack with a layer of HfO₂, less this stack's. In trials with P alone, no chain of bonds joined the silica to the hafnia in 3 of 16 cells. The shift of such a cell is that of two separate faces with the oxide between them, and not of a bonded gate stack.", "check_against_measurements": "This method missed its check: for six elements, differences between mean shifts were 0.32 V off, where 0.25 was allowed and predicting no change gives 0.44. That supports a large change's direction, and not its size. The other quantities are unchecked. No measured shift was compared for B. No measured shift was compared for P.", "limits": "There is no silicon channel, gate metal or fixed charge, and the layer was put at the interface by hand. The potentials have no explicit long-range electrostatics. PET-MAD's energies favour large dipoles more than r²SCAN's do, so it probably exaggerates differences between layers. The slab's free faces can set its gap. The melt's height is fixed by an assumed volume for each oxide, which the added thickness mostly repeats.", "note": "This is one small glass. Its step scatters from glass to glass by 0.6 to 1.2 V, depending on the layer, so only the mean of many is a prediction. A state's shares are as the DFT code divides it among the atoms, and another division would give other shares.", "zero_of_the_shifts": "The blank only adds HfO₂ to HfO₂, which should shift nothing, yet its vacuum step lies 0.26 ± 0.05 V from that of the stack with no layer, for an unknown cause. So the zero of these shifts is unsure by about that much, and those from the blank were mostly more negative than the measured ones.", "threshold_shift_of_all_cells_V": {"mean": -0.31, "standard_error": 0.099, "cells": 124, "mean_from_the_stack_with_no_layer": -0.061}, "r2SCAN": {"vacuum_step_hafnia_less_silica_eV": -0.293, "slab_gap_eV": 4.359, "highest_filled_state_shares": {"O": 0.95, "Si": 0.0, "Hf": 0.05, "B": 0.0, "P": 0.0}, "lowest_empty_state_shares": {"O": 0.4, "Si": 0.0, "Hf": 0.6, "B": 0.0, "P": 0.0}, "threshold_shift_V": -0.254, "largest_force_left_eV_per_angstrom": 0.089, "dopants": {"B": {"effective_coordination_number": 2.92, "oxygen_bond_angstrom": 1.371, "share_of_its_oxygens_on_Si": 0.19, "share_of_its_oxygens_on_Hf": 0.75}, "P": {"effective_coordination_number": 3.94, "oxygen_bond_angstrom": 1.541, "share_of_its_oxygens_on_Si": 0.12, "share_of_its_oxygens_on_Hf": 0.75}}, "Si_O_Si_bridges": 46, "oxygens_on_one_Si": 4, "O_O_bonds": 0}, "structure_from_the_learned_potentials": {"cell_angstrom": [10.5, 10.5, 29.0], "elements": "O O Si Si O O O O O Si O O O Si Si Si O O Si O Si O O Si O Si O Si O O O O O O O Si Si O Si O Si Si Si O O O Si Si O Si O O O O Si O O Si O O O O O O Si O O O O O Si O Hf O O O O Hf Hf Hf O O O O O Hf O Hf O Hf O O O O Hf Hf O O Hf O O O Hf Hf Hf O O O O Hf O O Hf O O Hf Hf O O O O O O O O Hf O Hf O O O O Hf O O O Hf Hf O Hf O O Hf O O B B P B O O O B B O O O P O O O O O O O B", "tags": "0101110001010011111010110011101101100000001000010100000110111011010100112212122211112121211122221212111212221122211211221221111211121221222112121111111111111111111111", "positions_angstrom": [[4.548, 9.423, 6.213], [9.791, 3.522, 9.28], [1.286, 8.733, 8.822], [0.492, 2.494, 9.641], [3.954, 1.685, 13.368], [3.95, 1.98, 10.904], [8.358, 1.677, 8.383], [8.595, 7.397, 7.676], [8.01, 4.345, 7.488], [4.434, 5.461, 10.016], [7.079, 8.586, 5.723], [0.038, 1.442, 10.76], [4.397, 6.359, 8.6], [4.321, 5.8, 7.103], [6.033, 9.662, 12.704], [2.376, 2.058, 13.229], [8.915, 8.614, 9.983], [8.935, 6.005, 9.893], [9.282, 5.745, 11.46], [0.946, 1.65, 8.365], [9.361, 7.333, 9.082], [2.76, 8.645, 8.134], [5.983, 1.509, 9.6], [4.994, 1.907, 12.159], [8.089, 6.135, 5.497], [7.242, 4.876, 6.143], [9.899, 9.784, 12.102], [4.626, 2.416, 9.509], [4.558, 8.92, 12.802], [6.336, 0.711, 5.241], [7.258, 8.904, 11.974], [3.003, 5.478, 10.85], [6.229, 2.314, 7.28], [5.964, 0.636, 12.095], [2.099, 3.484, 12.515], [0.662, 1.818, 6.754], [0.393, 9.435, 6.147], [3.767, 2.085, 8.215], [6.037, 2.273, 5.683], [2.039, 2.406, 6.178], [8.977, 3.139, 7.952], [6.831, 1.205, 8.281], [0.643, 0.086, 11.414], [0.237, 0.528, 5.848], [6.647, 10.227, 7.66], [4.456, 2.57, 5.542], [3.451, 2.866, 6.797], [8.826, 8.652, 11.613], [1.895, 8.942, 5.705], [1.765, 4.476, 11.275], [9.952, 2.892, 6.669], [6.951, 3.549, 5.171], [3.434, 4.455, 7.079], [9.718, 8.455, 5.554], [8.378, 7.651, 6.089], [4.882, 3.996, 9.495], [1.702, 3.48, 10.006], [3.227, 8.516, 6.56], [9.272, 7.2, 12.196], [0.3, 5.135, 11.599], [1.594, 0.757, 12.615], [3.613, 6.975, 6.233], [5.891, 3.257, 12.172], [5.612, 5.76, 11.129], [6.135, 9.835, 6.162], [2.566, 8.589, 14.193], [0.512, 7.299, 8.998], [8.013, 4.885, 12.048], [0.296, 9.447, 7.76], [5.799, 5.492, 6.537], [6.395, 4.804, 12.218], [1.322, 9.612, 10.25], [1.516, 0.12, 22.299], [5.35, 8.875, 21.82], [5.148, 5.796, 16.03], [0.147, 0.124, 23.772], [9.36, 3.746, 19.849], [9.352, 1.87, 23.4], [1.515, 7.12, 22.298], [9.352, 8.869, 23.402], [7.791, 5.221, 18.92], [0.205, 0.632, 15.512], [4.536, 3.697, 19.675], [9.829, 9.079, 15.133], [5.396, 7.123, 23.778], [1.263, 9.144, 15.708], [8.207, 0.12, 23.828], [0.145, 8.972, 19.63], [2.627, 1.87, 22.016], [10.079, 5.886, 19.741], [0.845, 9.262, 17.763], [6.952, 3.484, 20.164], [0.148, 7.123, 23.773], [8.207, 3.621, 23.826], [4.1, 8.869, 23.403], [6.764, 7.121, 22.304], [8.303, 8.815, 17.712], [0.1, 5.376, 21.815], [2.555, 10.468, 18.192], [7.875, 1.871, 22.016], [1.093, 7.132, 20.157], [7.068, 8.112, 15.743], [7.794, 2.213, 16.358], [1.515, 3.621, 22.299], [7.452, 8.894, 19.542], [8.207, 7.12, 23.829], [5.396, 0.122, 23.777], [7.876, 5.372, 22.015], [1.304, 1.878, 18.04], [5.62, 1.822, 19.567], [7.878, 8.87, 22.016], [5.396, 3.622, 23.778], [4.099, 5.37, 23.404], [2.009, 5.117, 18.296], [1.378, 3.301, 20.175], [4.1, 1.869, 23.405], [0.326, 2.593, 16.195], [9.089, 7.588, 19.895], [0.101, 8.875, 21.816], [5.349, 5.375, 21.821], [3.791, 1.358, 18.981], [0.147, 3.622, 23.771], [2.955, 3.621, 23.826], [2.676, 10.412, 16.254], [9.255, 10.448, 19.703], [10.377, 1.803, 19.575], [4.479, 6.121, 18.582], [6.765, 0.12, 22.305], [6.54, 0.098, 20.151], [6.514, 1.962, 17.871], [9.376, 2.251, 17.698], [2.955, 0.12, 23.827], [5.794, 5.394, 19.729], [0.1, 1.875, 21.814], [2.629, 8.871, 22.012], [1.336, 0.139, 20.071], [9.352, 5.37, 23.401], [6.764, 3.621, 22.304], [5.349, 1.876, 21.82], [2.812, 3.284, 18.764], [3.503, 8.781, 18.4], [2.954, 7.12, 23.826], [4.252, 7.443, 17.236], [2.627, 5.371, 22.014], [4.032, 4.009, 14.664], [7.204, 8.425, 17.06], [8.077, 4.069, 19.568], [5.42, 4.679, 15.07], [3.197, 3.247, 15.483], [6.543, 7.199, 20.243], [5.931, 5.322, 13.719], [4.748, 8.388, 15.144], [9.507, 10.376, 15.402], [6.108, 8.759, 15.051], [10.417, 6.215, 17.74], [6.437, 9.788, 14.258], [2.131, 2.51, 14.835], [1.252, 5.745, 17.116], [8.3, 0.449, 15.656], [6.375, 3.587, 15.505], [0.978, 4.646, 16.091], [3.325, 3.188, 16.786], [9.239, 3.081, 15.264], [2.073, 6.956, 16.54], [6.064, 8.385, 17.855], [3.877, 8.658, 13.996]]}, "structure_after_r2SCAN": {"cell_angstrom": [10.5, 10.5, 29.0], "elements": "O O Si Si O O O O O Si O O O Si Si Si O O Si O Si O O Si O Si O Si O O O O O O O Si Si O Si O Si Si Si O O O Si Si O Si O O O O Si O O Si O O O O O O Si O O O O O Si O Hf O O O O Hf Hf Hf O O O O O Hf O Hf O Hf O O O O Hf Hf O O Hf O O O Hf Hf Hf O O O O Hf O O Hf O O Hf Hf O O O O O O O O Hf O Hf O O O O Hf O O O Hf Hf O Hf O O Hf O O B B P B O O O B B O O O P O O O O O O O B", "tags": "0101110001010011111010110011101101100000001000010100000110111011010100112212122211112121211122221212111212221122211211221221111211121221222112121111111111111111111111", "positions_angstrom": [[4.548, 9.423, 6.213], [9.807, 3.503, 9.279], [1.286, 8.733, 8.822], [0.51, 2.482, 9.655], [4.068, 1.621, 13.353], [4.006, 1.951, 10.917], [8.358, 1.677, 8.383], [8.595, 7.397, 7.676], [8.01, 4.345, 7.488], [4.483, 5.448, 10.022], [7.079, 8.586, 5.723], [0.082, 1.429, 10.78], [4.397, 6.359, 8.6], [4.321, 5.8, 7.103], [6.232, 9.67, 12.806], [2.501, 2.041, 13.268], [8.958, 8.607, 9.991], [8.974, 5.986, 9.884], [9.356, 5.709, 11.444], [0.946, 1.65, 8.365], [9.369, 7.325, 9.083], [2.76, 8.645, 8.134], [5.99, 1.501, 9.595], [5.095, 1.862, 12.144], [8.089, 6.135, 5.497], [7.242, 4.876, 6.143], [10.0, 9.754, 12.117], [4.634, 2.409, 9.511], [4.798, 8.897, 12.986], [6.336, 0.711, 5.241], [7.384, 8.879, 12.01], [3.056, 5.439, 10.851], [6.229, 2.314, 7.28], [6.093, 0.61, 12.117], [2.204, 3.467, 12.548], [0.662, 1.818, 6.754], [0.393, 9.435, 6.147], [3.767, 2.085, 8.215], [6.037, 2.273, 5.683], [2.039, 2.406, 6.178], [8.977, 3.139, 7.952], [6.831, 1.205, 8.281], [0.719, 0.089, 11.437], [0.237, 0.528, 5.848], [6.647, 10.227, 7.66], [4.456, 2.57, 5.542], [3.451, 2.866, 6.797], [8.932, 8.63, 11.624], [1.895, 8.942, 5.705], [1.833, 4.434, 11.298], [9.952, 2.892, 6.669], [6.951, 3.549, 5.171], [3.434, 4.455, 7.079], [9.718, 8.455, 5.554], [8.378, 7.651, 6.089], [4.909, 3.986, 9.476], [1.741, 3.437, 10.03], [3.227, 8.516, 6.56], [9.383, 7.167, 12.169], [0.364, 5.085, 11.594], [1.681, 0.761, 12.628], [3.613, 6.975, 6.233], [5.968, 3.225, 12.135], [5.67, 5.723, 11.137], [6.135, 9.835, 6.162], [2.896, 8.513, 14.43], [0.512, 7.299, 8.998], [8.096, 4.837, 12.01], [0.296, 9.447, 7.76], [5.799, 5.492, 6.537], [6.483, 4.764, 12.213], [1.366, 9.618, 10.241], [1.952, 0.064, 22.481], [5.787, 8.818, 22.002], [5.427, 5.758, 16.059], [0.584, 0.068, 23.954], [9.772, 3.694, 20.064], [9.789, 1.813, 23.582], [1.951, 7.064, 22.48], [9.789, 8.812, 23.584], [8.202, 5.142, 19.075], [0.563, 0.613, 15.754], [4.938, 3.645, 19.825], [10.187, 9.088, 15.266], [5.832, 7.067, 23.96], [1.6, 9.101, 15.933], [8.644, 0.063, 24.01], [0.55, 8.925, 19.841], [3.064, 1.814, 22.198], [10.485, 5.841, 19.947], [1.25, 9.182, 17.969], [7.373, 3.424, 20.355], [0.584, 7.067, 23.955], [8.644, 3.564, 24.008], [4.536, 8.812, 23.585], [7.2, 7.064, 22.486], [8.712, 8.767, 17.877], [0.536, 5.32, 21.997], [2.964, 10.402, 18.391], [8.312, 1.814, 22.198], [1.504, 7.074, 20.338], [7.469, 8.214, 15.856], [8.182, 2.237, 16.523], [1.951, 3.564, 22.481], [7.832, 8.82, 19.706], [8.643, 7.063, 24.011], [5.832, 0.066, 23.959], [8.313, 5.315, 22.197], [1.681, 1.802, 18.248], [6.034, 1.775, 19.75], [8.314, 8.813, 22.198], [5.832, 3.566, 23.96], [4.536, 5.313, 23.586], [2.448, 5.059, 18.451], [1.822, 3.25, 20.349], [4.537, 1.813, 23.587], [0.72, 2.568, 16.419], [9.494, 7.541, 20.079], [0.537, 8.818, 21.998], [5.786, 5.319, 22.003], [4.223, 1.31, 19.099], [0.584, 3.565, 23.953], [3.391, 3.565, 24.008], [3.039, 10.355, 16.45], [9.69, 10.426, 19.892], [10.777, 1.755, 19.776], [4.957, 6.061, 18.67], [7.201, 0.063, 22.487], [6.97, 0.051, 20.312], [6.917, 1.997, 18.055], [9.748, 2.247, 17.888], [3.392, 0.064, 24.009], [6.202, 5.332, 19.892], [0.536, 1.819, 21.996], [3.065, 8.814, 22.194], [1.78, 0.066, 20.261], [9.788, 5.314, 23.583], [7.2, 3.564, 22.486], [5.785, 1.819, 22.002], [3.217, 3.214, 18.912], [3.929, 8.726, 18.61], [3.391, 7.064, 24.008], [4.633, 7.42, 17.389], [3.064, 5.314, 22.196], [4.349, 3.88, 14.748], [7.61, 8.421, 17.199], [8.492, 4.007, 19.748], [5.708, 4.619, 15.134], [3.469, 3.16, 15.551], [6.949, 7.131, 20.409], [6.136, 5.251, 13.742], [5.125, 8.416, 15.32], [9.864, 10.372, 15.588], [6.475, 8.815, 15.179], [10.835, 6.164, 17.954], [6.751, 9.825, 14.324], [2.368, 2.489, 14.881], [1.659, 5.706, 17.304], [8.655, 0.458, 15.834], [6.722, 3.582, 15.574], [1.356, 4.65, 16.252], [3.55, 3.086, 16.861], [9.648, 3.079, 15.466], [2.468, 6.932, 16.752], [6.468, 8.329, 17.988], [4.195, 8.626, 14.214]]}, "run_times": ["melt and quench of 2 cells with the learned potential PET-MAD, 64 runs (166 atoms): 1,981 to 5,864 s each on 4 vCPUs (AMD EPYC, Intel Xeon).", "r²SCAN relaxation, 127 runs (166 atoms): 99 to 917 s each on 16 vCPUs (AMD EPYC, Intel Xeon).", "HSE06 single point, 4 runs (166 atoms): 399 to 1,049 s each on 16 vCPUs (AMD EPYC, Intel Xeon)."]}